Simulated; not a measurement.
{"formula": "ScIrGa2", "space_group": "P2_1/m", "property": "electric field gradients and quadrupole couplings", "method": {"name": "r²SCAN", "program": "dft", "known_error": "These runs use's own PAW data, which differ from the ground state's."}, "notes": ["The gradients are for atoms at rest. Vzz is the tensor's principal value of largest size. A coupling is the size of eQVzz/h, for the isotope's tabulated quadrupole moment Q (Stone, IAEA, INDC(NDS)-0833, 2021).", "Spin–orbit coupling is left out, which can move the gradients at and beside Ir. In our tests it moved some heavy elements' by next to nothing, and Bi's in Bi₂Se₃ by over half."], "caution": "Some of these results are doubtful; see the notes after them.", "values": {"sites": {"Sc": {"Vzz_1e21_V_per_m2": -4.34, "asymmetry": 0.75, "isotope": "45Sc", "quadrupole_coupling_size_MHz": 23.1, "highest_NQR_line_MHz": 4.64}, "Ir": {"Vzz_1e21_V_per_m2": 13.0, "asymmetry": 0.32, "Vzz_axis": "along b", "isotope": "191Ir", "quadrupole_coupling_size_MHz": 257, "highest_NQR_line_MHz": 130}, "Ga": {"Vzz_1e21_V_per_m2": 4.93, "asymmetry": 0.09, "isotope": "69Ga", "quadrupole_coupling_size_MHz": 20.4, "highest_NQR_line_MHz": 10.2}}}, "structure": {"cell": {"a": 4.199, "b": 6.608, "c": 5.245, "beta": 113.28}, "sites": [["Sc", "2e", 0.0827, 0.25, 0.1653], ["Ir", "2e", 0.7987, 0.25, 0.5933], ["Ga", "4f", 0.3681, 0.0506, 0.7341]], "relaxed_in": "r²SCAN", "starting_structure": "a calculated one from the Open Quantum Materials Database"}, "ground_state": {"method": "r²SCAN", "program": "dft", "energy_above_hull_meV_per_atom": 26, "magnetic_order": "none"}, "notes_on_the_results": {"notes": ["By Löwdin's projections in the DFT code, Ir's d orbitals hold 8.14 electrons, and dxy + dx²−y² − (dxz + dyz)/2 − dz² is +0.02, with z along the axis of Vzz. These counts move charge from anions to cations, so they compare only between sites with like neighbours, and to about 0.03 electron. A positive imbalance makes Vzz more positive, but uneven p orbitals, which aren't counted, often outweigh it.", "The gradient at Ir is less sure than the known error says.", "At Sc and Ga, a coarser mesh of k-points may change the gradient by up to a quarter, or by 0.04 × 10²¹ V/m² where it is small.", "The remaining notes are on the crystal's structure and ground state.", "The crystal's structure is within 0.1 Å of space group Cmcm."]}, "run_times": {"this_property": ["r²SCAN single point with electric field gradients (8 atoms, 3,072 k-points): 1.7 min on 16 vCPUs (Intel Xeon).", "r²SCAN single point with electric field gradients on a coarser k-mesh as a check (8 atoms, 1,456 k-points): 87 s on 4 vCPUs (Intel Xeon).", "r²SCAN single point (8 atoms, 720 k-points): 15 s on 16 vCPUs (AMD EPYC).", "Together these used 36 vCPU-minutes."]}}